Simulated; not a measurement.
{"formula": "NaF", "space_group": "Fm-3m", "property": "the elastic constants, and the bulk, shear and Young's moduli", "method": {"name": "small strains, starting from the crystal as relaxed in optB88-vdW", "program": "VASP 6.6.1", "run_in": "optB88-vdW", "as_run": ["VASP strained the relaxed crystal, in optB88-vdW."], "in_general": "The cell is strained slightly along each independent direction, its atoms are relaxed, and the elastic constants are read from the stresses, in the ground state's own method and magnetic order. The moduli are Hill's means for a dense polycrystal at 0 K. They say how a perfect crystal gives at first, and nothing of when it yields or breaks. Our DFT code, VASP or ABINIT gives the forces and stresses, and our own scripts fit the constants to them. Outside our DFT code they also relax the atoms, and they correct VASP's stress for its cutoff."}, "notes": ["VASP strained the relaxed crystal, in optB88-vdW."], "values": {"bulk_modulus_in_GPa": 51, "shear_modulus_in_GPa": 34, "Young's_modulus_in_GPa": 83}, "structure": {"cell": {"a": 4.633}, "sites": [["Na", "4a", 0, 0, 0], ["F", "4b", 0.5, 0.5, 0.5]], "relaxed_in": "optB88-vdW", "starting_structure": "a measured one from the Crystallography Open Database"}, "notes_on_the_results": {"notes": ["Elastic constants in GPa (atoms relaxed under strains of about 1%): C₁₁ = 111, C₁₂ = 20.3, C₄₄ = 27.6.", "A polycrystal, by Hill's mean: bulk modulus 50.6 GPa, shear modulus 33.8 GPa, Young's modulus 82.9 GPa, Poisson's ratio 0.23."]}, "run_times": {"this_calculation": ["The learned potential PET-OMat, finite-difference Hessian to precondition DFT's relaxation, 2 runs (2 atoms): 1 s each on 4 vCPUs (AMD EPYC).", "VASP, optB88-vdW relaxation in a fixed cell for the elastic constants, 2 runs (2 atoms, 9×9×9 k-mesh, 1 step): 13 to 16 s each on 16 vCPUs (AMD EPYC).", "Together these used 7.9 vCPU-minutes."]}}